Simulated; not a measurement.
{"formula": "Sr3PbBr6Cl2", "space_group": "C2/m", "property": "band gap", "method": {"name": "HSE06, without phonons or spin–orbit coupling, but for the values that name the coupling", "program": "dft", "known_error": "In our tests on ten halides of Tl or Pb, HSE06 without spin–orbit coupling missed the measured gap by 0.3 eV on average, either way."}, "notes": ["The change that spin–orbit coupling makes to the gap is from HSE06 made self-consistent with it.", "In our tests on five halides of Tl or Pb, HSE06's gap with the coupling was 0.4 to 1.0 eV narrower than the measured one.", "Coordinates of k are in the reciprocal axes of the conventional cell."], "values": {"band_gap_eV": 4.69, "gap_type": "indirect", "valence_top_at": "zone-boundary point k = (1, 0, −0.5)", "conduction_bottom_at": "zone-boundary point k = (0, 0, 0.5)", "least_direct_gap_eV": 4.78, "least_direct_gap_at": "zone-boundary point k = (1, 0, −0.5)", "band_gap_with_spin_orbit_eV": 3.96, "least_direct_gap_with_spin_orbit_eV": 4.07}, "structure": {"cell": {"a": 15.092, "b": 8.866, "c": 6.349, "beta": 94.26}, "sites": [["Sr", "2a", 0, 0, 0], ["Sr", "4f", 0.25, 0.25, 0.5], ["Pb", "2d", 0, 0.5, 0.5], ["Br", "4i", 0.3406, 0, 0.7586], ["Br", "8j", 0.0895, 0.25, 0.7611], ["Cl", "4i", 0.1662, 0, 0.2651]], "relaxed_in": "r²SCAN+rVV10", "starting_structure": "a calculated one from the Alexandria database"}, "ground_state": {"method": "r²SCAN+rVV10", "program": "dft", "energy_above_hull_meV_per_atom": 86, "band_gap_eV": 4.18, "band_gap_with_spin_orbit_eV": 3.46, "magnetic_order": "none"}, "run_times": {"this_property": ["HSE06 single point with band energies, 2 runs (12 atoms): 16 s (9 k-points, bands at 2 k-points) and 19 s (18 k-points, bands at 4 k-points) on 16 vCPUs (Intel Xeon).", "HSE06+SOC single point with band energies (12 atoms, 9 k-points, bands at 2 k-points): 84 s on 16 vCPUs (Intel Xeon).", "Together these used 32 vCPU-minutes."]}}